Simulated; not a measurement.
{"formula": "La3CoGa10", "space_group": "Pmmm", "property": "relaxed structure and formation energy", "method": {"name": "r²SCAN", "program": "dft", "known_error": "On alloys and other crystals with few anions or none in our tests, it missed measured formation enthalpies by 0.05 eV per atom and volumes by 1.5% on average. Its competing phases and elements may have used any of our builds. Put on one zero, their energies agreed within 0.13 meV per atom in nine of ten, but about one magnetic run in fifty ended in another state."}, "notes": ["A learned potential took the relaxation's first steps, and DFT finished it. No distortion of lower symmetry was looked for, except any that an order of spins or orbitals brings, so the crystal may be unstable against one.", "The hull is built from a list of measured and predicted phases of these elements, in the same method. Most of those were relaxed by a learned potential and then loosely by DFT, which in a few left the potential's cell as it was.", "In our tests the cohesive energies of 22 transition metals missed by 0.4 eV per atom on average, and a compound carries its elements' errors in proportion.", "The states at the Fermi level are averaged over about 0.1 eV.", "A label such as La1 counts that element's sites, in the structure's order.", "The formation energy is relative to double hcp La, ferromagnetic fcc Co (lower in r²SCAN than its usual form) and α-Ga.", "Our list of phases has no other structure of this formula, so none was compared.", "r²SCAN puts the magnetic metals Cr, Fe and Co too low in energy beside many of their compounds, so one that has been made can seem unstable, most of all where that element is among its competing phases. In our tests, the formation energies of CoSb, Co₂P, Zr₂Co, HfCo₂, FeGe, FeSi and Cr₃Si lay about 0.1 to 0.2 eV per atom above measured ones, but those of Pt's alloys with Cr or Fe (CrPt₃, FePt, FePt₃ and Fe₃Pt) lay about as far below."], "values": {"formation_energy_eV_per_atom": -0.614, "energy_above_hull_meV_per_atom": 2, "cohesive_energy_eV_per_atom": 3.82, "band_gap_eV": 0.0, "states_at_fermi_level_per_eV_per_atom": 0.33, "unenhanced_sommerfeld_coefficient_mJ_per_K2_per_mol_of_atoms": 0.79, "density_g_per_cm3": 6.83, "volume_Å3_per_atom": 20.38, "magnetic_order": "none", "dimensions_of_bonding": 3, "is_polar": false, "nearest_neighbours_Å": {"Ga–Ga": 2.44, "Co–Ga": 2.48, "La–Ga": 3.19}, "neighbours": {"La1": "12 Ga (4 at 3.27 and 8 at 3.29 Å)", "La2": "14 Ga at 3.19 to 3.46 Å", "Co": "8 Ga (4 at 2.48 and 4 at 2.50 Å) [cube]", "Ga1 and Ga5": "2 Co at 2.48 to 2.50 Å, 7 Ga (3 at 2.52 to 2.66 and 4 at 3.04 Å) and 2 La at 3.28 to 3.29 Å", "Ga2 and Ga4": "3 Ga at 2.44 to 2.50 Å and 6 La at 3.27 to 3.46 Å", "Ga3": "5 Ga (1 at 2.44, 2 at 2.64 and 2 at 2.66 Å) and 4 La at 3.19 Å"}, "shortest_distances_of_other_pairs_Å": {"La–Co": 3.74}, "lowest_mixture_of_other_formulas": [{"formula": "La3Ga8", "space_group": "Immm", "share_of_atoms": 0.786, "formation_energy_eV_per_atom": -0.727, "structure_is_from": "Alexandria"}, {"formula": "CoGa2", "space_group": "P4/mmm", "share_of_atoms": 0.214, "formation_energy_eV_per_atom": -0.204, "structure_is_by_analogy": true}], "energy_above_that_mixture_meV_per_atom": 2}, "structure": {"cell": {"a": 4.281, "b": 4.33, "c": 15.39}, "sites": [["La", "1a", 0, 0, 0], ["La", "2s", 0.5, 0, 0.2569], ["Co", "1d", 0.5, 0, 0.5], ["Ga", "2q", 0, 0, 0.418], ["Ga", "2r", 0, 0.5, 0.1589], ["Ga", "2r", 0, 0.5, 0.3177], ["Ga", "2t", 0.5, 0.5, 0.0811], ["Ga", "2t", 0.5, 0.5, 0.4181]], "relaxed_in": "r²SCAN", "before_relaxation": {"source": "a guess, made by putting other elements into another crystal's structure, and relaxing or resizing it with learned potentials", "space_group": "Pmmm", "cell": {"a": 4.278, "b": 4.32, "c": 15.355}, "sites": [["La", "1a", 0, 0, 0], ["La", "2s", 0.5, 0, 0.2568], ["Co", "1d", 0.5, 0, 0.5], ["Ga", "2q", 0, 0, 0.4184], ["Ga", "2r", 0, 0.5, 0.1595], ["Ga", "2r", 0, 0.5, 0.3185], ["Ga", "2t", 0.5, 0.5, 0.0811], ["Ga", "2t", 0.5, 0.5, 0.4186]]}}, "notes_on_the_results": {"notes": ["The relaxed crystal is itself among the listed phases, one built by analogy with a form of Pr₃NiGa₁₀.", "No lower state came from starting with parallel or opposed spins."]}, "run_times": {"relaxation_and_ground_state": ["The learned potential PET-OMat, first guess at the structure, which DFT may not use (14 atoms): 9 s on 4 vCPUs (AMD EPYC).", "r²SCAN single point, 6 runs (14 atoms): from 14 s (112 k-points, light settings) to 67 s (112 k-points, spin-polarised, light settings) on 4 vCPUs, summing to 3.1 min.", "r²SCAN single point, 6 runs: from 13 s (14 atoms, 324 k-points) to 27 s (28 atoms, 64 k-points, spin-polarised, light settings) on 16 vCPUs (AMD EPYC), summing to 2.0 min.", "r²SCAN relaxation, 2 runs (14 atoms): 14 s (140 k-points, 5 steps) and 18 s (324 k-points, 3 steps) on 16 vCPUs (AMD EPYC).", "r²SCAN single point with band energies (14 atoms, 168 k-points, bands at 174 k-points): 18 s on 16 vCPUs (AMD EPYC).", "Together these used 59 vCPU-minutes."]}}